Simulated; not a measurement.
{"material": "amorphous Al₃₇Mg₃₀Ta₂₁Si₁₂ oxide", "family": "silicate, aluminate and oxynitride glasses", "design": {"Al": 37, "Mg": 30, "Sr": 0, "La": 0, "Y": 0, "Sc": 0, "Ta": 21, "Ti": 0, "nitrogen": 0}, "nominal_atomic_percent": {"Al": 14.12, "Mg": 11.45, "Ta": 8.02, "Si": 4.58, "O": 61.83}, "method": "A learned potential (a NEP fitted to r²SCAN) cooled 16 melts of about 398 atoms from 3419 K at 7 K/ps in LAMMPS. Anions were kept from pairing in the melts, and any percentage of N in the name is of the anions. The densities and neighbours are the potential's, at 300 K, over the 16 that stayed amorphous. The mean coordination counts the anions around a cation, which lie within 2.4 Å of Al, 2.7 Å of Mg, 2.1 Å of Si and 2.6 Å of Ta. The neighbours are counted in the same way. The rest are means over small cells, which the potential quenched faster. r²SCAN in the DFT code relaxed the atoms without spin, in a cell whose volume the potential had set, and HSE06 was run on the result. A gap lies between a cell's highest filled and lowest empty levels at Γ, so tail and defect states count. The formation energy is from the elements' crystals and O₂ and N₂ molecules, with no correction. The quench is many orders of magnitude faster than any real melt's, and the glass has no hydrogen or pores, so a deposited film may be denser or lighter. This composition may crystallise or unmix when it is really melted.", "check_against_measurements": {"summary": "This method's density was compared with 56 measurements on bulk silicate, aluminate and oxynitride glasses, of which 23 were new after the potential's last refit. It was 4% low on average and 11% low at worst, in the only glass with Ta, and a change between two glasses was off by 3.7% (root mean square). Only one glass had Ti, and every one with nitrogen also had Mg, Sr, Sc, Y or La. The number density is the same quantity over the known mean mass, so it has the same errors. No deposited film was compared, and nor was any gap, formation energy or coordination number.", "properties": {"density": {"bar": "met", "least_change_taken_as_resolved": "8%"}, "number density": {"bar": "met", "least_change_taken_as_resolved": "8%"}}}, "density_g_per_cm3": {"mean": 4.284, "standard_error": 0.019}, "atoms_per_nm3": {"mean": 79.924, "standard_error": 0.337}, "mean_coordination": {"mean": 4.784, "standard_error": 0.019}, "formation_energy_ev_per_atom": {"mean": -3.01, "standard_error": 0.004}, "r2scan_gap_ev": {"mean": 4.03, "standard_error": 0.093}, "hse06_gap_ev": {"mean": 5.205, "standard_error": 0.094}, "each_glass_density_g_per_cm3": [4.241, 4.279, 4.421, 4.149, 4.298, 4.262, 4.331, 4.381, 4.199, 4.258, 4.175, 4.225, 4.343, 4.278, 4.353, 4.358], "neighbours": {"Al": {"O": {"number": 4.358, "distance_angstrom": 1.81}}, "Mg": {"O": {"number": 5.015, "distance_angstrom": 2.103}}, "Si": {"O": {"number": 4.003, "distance_angstrom": 1.636}}, "Ta": {"O": {"number": 5.648, "distance_angstrom": 1.999}}}, "small_cells": {"asked": 6, "relaxed": 6, "with_hse06": 6, "whose_relaxation_ended_early": 0, "with_crystalline_order": 0}, "run_times": ["a learned potential's quench at 7 K/ps in LAMMPS, 4 melts to a run, 4 runs (398 to 399 atoms): 2,911 to 4,541 s each on 4 vCPUs (AMD EPYC, Intel Xeon).", "a learned potential's quench of 6 small cells in LAMMPS (81 atoms): 286 s on 4 vCPUs (AMD EPYC).", "r²SCAN relaxation, 6 runs (79 to 82 atoms): 32 to 141 s each on 16 vCPUs (AMD EPYC, Intel Xeon).", "r²SCAN single point, 6 runs (79 to 82 atoms): 5 to 8 s each on 16 vCPUs (AMD EPYC, Intel Xeon).", "HSE06 single point, 6 runs (79 to 82 atoms): 13 to 29 s each on 16 vCPUs (AMD EPYC, Intel Xeon)."]}